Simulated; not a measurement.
{"formula": "Ti4Ta2Al3C3", "space_group": "C2/c", "property": "Bader charges", "method": {"name": "r²SCAN, with Bader's analysis of the density", "program": "our DFT code", "known_error": "In our tests on over 100 crystals, our DFT code's and VASP's mean charges of an element differed by 0.01 e in the median, and by about 0.3 e at most, in perchlorates, where our DFT code's match a calculation with all the electrons."}, "notes": ["A Bader charge is not an oxidation state: in a salt it's usually smaller, and in an alloy it also counts how the atoms share the space.", "Our own script averages the atoms' charges, and gives any maximum of the density on a bond between two like atoms of a non-metal or metalloid to those atoms.", "Electrons between the atoms, as in an electride, count as an atom's unless the density has a maximum there.", "The values leave out spin–orbit coupling."], "values": {"mean_charges_e": {"Ti": 1.44, "Ta": 1.08, "Al": -0.62, "C": -2.03}, "mean_basin_volumes_Å3": {"Ti": 9.8, "Ta": 15.6, "Al": 20.2, "C": 12.1}}, "structure": {"cell": {"a": 9.193, "b": 5.306, "c": 14.066, "beta": 102.59}, "sites": [["Ti", "8f", 0.1119, 0.0813, 0.0858], ["Ti", "8f", 0.2205, 0.0844, 0.4142], ["Ta", "8f", 0.0553, 0.4157, 0.9126], ["Al", "4e", 0, 0.9232, 0.25], ["Al", "8f", 0.1696, 0.4138, 0.2496], ["C", "4c", 0.25, 0.25, 0], ["C", "8f", 0.0835, 0.2493, 0.5]], "relaxed_in": "r²SCAN", "starting_structure": "a calculated one from the Open Quantum Materials Database"}, "ground_state": {"method": "r²SCAN", "program": "our DFT code", "energy_above_hull_meV_per_atom": 0, "magnetic_order": "none"}, "run_times": {"this_property": ["Our DFT code, r²SCAN single point with Bader charges (24 atoms, 288 k-points): 31 s on 16 vCPUs (AMD EPYC)."]}}